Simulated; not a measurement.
{"formula": "InTi2(PO4)3", "space_group": "R-3c", "property": "band gap", "method": {"name": "HSE06, without phonons or spin–orbit coupling, but for the values that name the coupling", "program": "dft", "known_error": "In our tests on 25 oxides of early transition metals to which it gave 2 to 4 eV, HSE06 missed the measured gap, mostly an edge of absorption, by 0.4 eV on average, and was usually too wide."}, "notes": ["HSE06's band edges were sought on its k-mesh, at points where the ground state's bands lie at or near their edges, and where its own levels pointed to a narrower gap. So a place that symmetry doesn't fix is usually taken from those bands, and is only rough.", "Coordinates of k are in the reciprocal axes of the conventional cell."], "structure": {"cell": {"a": 8.379, "c": 23.479}, "sites": [["In", "6b", 0, 0, 0], ["Ti", "12c", 0, 0, 0.151], ["P", "18e", 0.2818, 0, 0.25], ["O", "36f", 0.0304, 0.1985, 0.8999], ["O", "36f", 0.0585, 0.2103, 0.1986]], "relaxed_in": "r²SCAN+U (U = 1.4 eV on Ti)", "starting_structure": "a guess, made by putting other elements into another crystal's structure, and relaxing or resizing it with learned potentials"}, "values": {"band_gap_eV": 2.91, "gap_type": "indirect, but nearly direct", "valence_top_at": "zone-boundary point k = (0, 0.5, 1)", "conduction_bottom_at": "near k = (0.25, 0.01, 0.43)", "least_direct_gap_eV": 2.94, "least_direct_gap_at": "zone-boundary point k = (0, 0.5, 1)", "band_gap_with_spin_orbit_eV": 2.91}, "ground_state": {"method": "r²SCAN+U", "program": "dft", "energy_above_hull_meV_per_atom": 14, "band_gap_eV": 2.2, "magnetic_order": "none"}, "notes_on_the_results": {"notes": ["Spin–orbit coupling doesn't change the gap in r²SCAN on this structure, and so is taken not to change HSE06's."]}, "run_times": {"this_property": ["HSE06 single point with band energies (36 atoms, 25 k-points, bands at 4 k-points): 2.8 min on 16 vCPUs (Intel Xeon).", "r²SCAN single point (36 atoms, 25 k-points): 16 s on 4 vCPUs (Intel Xeon).", "r²SCAN single point (36 atoms, 108 k-points): 7 s on 16 vCPUs (AMD EPYC).", "r²SCAN single point with band energies, 3 runs (36 atoms, 25 k-points): from 9 s (bands at 36 k-points) to 23 s (bands at 32 k-points) on 16 vCPUs, summing to 47 s.", "r²SCAN+SOC single point with band energies (36 atoms, 25 k-points, with a search for the band edges over many further k-points): 17 s on 16 vCPUs (AMD EPYC).", "Together these used 64 vCPU-minutes.", "Of these, the runs added for a hybrid functional (methods run: HSE06) used 44 vCPU-minutes.", "Of these, the runs added for a study of the band edges with spin–orbit coupling (methods run: r²SCAN, r²SCAN+SOC) used 20 vCPU-minutes.", "A calculation may also rest on runs that weren't added for it."]}}